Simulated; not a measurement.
{"formula": "Tl4SbBr7", "space_group": "C2/m", "property": "Bader charges", "method": {"name": "r²SCAN+rVV10, with Bader's analysis of the density", "program": "our DFT code", "known_error": "In our tests on over 100 crystals, our DFT code's and VASP's mean charges of an element differed by 0.01 e in the median, and by about 0.3 e at most, in perchlorates, where our DFT code's match a calculation with all the electrons."}, "notes": ["Sites are numbered by element in the order of the structure's list, and are given only where an element's atoms differ by 0.05 e or more.", "A Bader charge is not an oxidation state: in a salt it's usually smaller, and in an alloy it also counts how the atoms share the space.", "Our own script averages the atoms' charges, and gives any maximum of the density on a bond between two like atoms of a non-metal or metalloid to those atoms.", "The values leave out spin–orbit coupling.", "The remaining notes are on the crystal's structure and ground state.", "Without spin–orbit coupling, the gap in r²SCAN+rVV10 of a halide of Tl or Pb is typically about 10% too narrow."], "caution": "The crystal's structure or ground state is in some doubt; see the notes after the results.", "values": {"mean_charges_e": {"Tl": 0.71, "Sb": 1.41, "Br": -0.61}, "charges_of_unlike_sites_e": {"Br1": -0.55, "Br2": -0.6, "Br3": -0.59, "Br4": -0.65}, "mean_basin_volumes_Å3": {"Tl": 33.6, "Sb": 19.5, "Br": 36.4}}, "structure": {"cell": {"a": 16.013, "b": 5.581, "c": 11.044, "beta": 121.13}, "sites": [["Tl", "4i", 0.2708, 0, 0.6666], ["Tl", "4i", 0.4282, 0, 0.2434], ["Sb", "2a", 0, 0, 0], ["Br", "2b", 0, 0.5, 0], ["Br", "4i", 0.1831, 0, 1.0353], ["Br", "4i", 0.0717, 0, 0.2885], ["Br", "4i", 0.3555, 0, 0.4593]], "relaxed_in": "r²SCAN+rVV10", "starting_structure": "a calculated one from the Alexandria database"}, "ground_state": {"method": "r²SCAN+rVV10", "program": "our DFT code", "energy_above_hull_meV_per_atom": 63, "magnetic_order": "none"}, "notes_on_the_results": {"notes": ["The basins leave out 3% of the cell, where the density is under 0.001 electrons per bohr³.", "The remaining notes are on the crystal's structure and ground state.", "The crystal's relaxation moved far from the starting structure."]}, "run_times": {"this_property": ["Our DFT code, r²SCAN+rVV10 single point with Bader charges (12 atoms, 108 k-points): 27 s on 16 vCPUs (Intel Xeon)."]}}